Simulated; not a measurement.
{"formula": "Fe3Co", "space_group": "P-1", "property": "Bader charges", "method": {"name": "r²SCAN, with Bader's analysis of the density", "program": "our DFT code", "known_error": "In our tests on over 100 crystals, our DFT code's and VASP's mean charges of an element differed by 0.01 e in the median, and by about 0.3 e at most, in perchlorates, where our DFT code's match a calculation with all the electrons."}, "notes": ["Sites are numbered by element in the order of the structure's list, and are given only where an element's atoms differ by 0.05 e or more.", "A Bader charge is not an oxidation state: in a salt it's usually smaller, and in an alloy it also counts how the atoms share the space.", "Our own script averages the atoms' charges, and gives any maximum of the density on a bond between two like atoms of a non-metal or metalloid to those atoms.", "Electrons between the atoms, as in an electride, count as an atom's unless the density has a maximum there.", "The remaining notes are on the crystal's structure and ground state.", "r²SCAN puts the magnetic metals Cr, Fe and Co too low in energy beside many of their compounds, so one that has been made can seem unstable, most of all where that element is among its competing phases.", "r²SCAN can give a metal moments that are too large, or that the real one lacks, and can choose the wrong order."], "caution": "The crystal's structure or ground state is in some doubt; see the notes after the results.", "structure": {"cell": {"a": 4.724, "b": 4.719, "c": 4.909, "alpha": 99.88, "beta": 99.96, "gamma": 117.31}, "sites": [["Fe", "2i", 0.0004, 0.2555, 0.1262], ["Fe", "2i", 0.4928, 0.2492, 0.8737], ["Fe", "2i", 0.4974, 0.751, 0.6255], ["Co", "2i", 0.0007, 0.7511, 0.3743]], "relaxed_in": "r²SCAN", "starting_structure": "a calculated one from the Alexandria database"}, "values": {"mean_charges_e": {"Fe": 0.08, "Co": -0.23}, "charges_of_unlike_sites_e": {"Fe1": 0.1, "Fe2": 0.02, "Fe3": 0.1}, "mean_basin_volumes_Å3": {"Fe": 11.3, "Co": 11.9}}, "ground_state": {"method": "r²SCAN", "program": "our DFT code", "energy_above_hull_meV_per_atom": 16, "magnetic_order": "ferromagnetic"}, "notes_on_the_results": {"notes": ["The remaining notes are on the crystal's structure and ground state.", "Another structure of this formula, one from the Materials Project in space group P4/mmm, lies 10 meV per atom below the crystal."]}, "run_times": {"this_property": ["Our DFT code, r²SCAN single point with Bader charges (8 atoms, 1,100 k-points, spin-polarised): 1.8 min on 16 vCPUs (AMD EPYC)."]}}